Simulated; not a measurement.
{"formula": "Ag4SBr2", "space_group": "P2_1/m", "property": "spin–orbit splittings at the band edges", "method": {"name": "r²SCAN with spin–orbit coupling", "program": "dft", "known_error": "In our tests on 11 semiconductors with no atom heavier than tellurium, r²SCAN's split-off energies were typically 5% under the measured ones (in Carrier and Wei, arXiv:cond-mat/0403409), while its gaps are usually too narrow, and its spin splittings have had only one test against measurement (Sakano et al., arXiv:1205.3005)."}, "notes": ["The bands, and so the gap, were made self-consistent with spin–orbit coupling, with no atom moved.", "The crystal has an inversion, which with time reversal keeps every level twofold, so no band's spins are split.", "Coordinates of k are in the reciprocal axes of the conventional cell.", "The remaining notes are on the crystal's structure and ground state.", "r²SCAN+rVV10 puts Cu's and Ag's filled d levels too high, so such a compound's gap is typically 0.6 to 1.1 eV too narrow, and can close."], "caution": "The crystal's structure or ground state is in some doubt; see the notes after the results.", "values": {"r²SCAN_gap_without_the_coupling_eV": 1.0, "r²SCAN_gap_with_the_coupling_eV": 0.99, "valence_top_at": "zone-boundary point k = (0.5, 0, −0.5)", "conduction_bottom_at": "Γ", "valence_spin_splitting_meV": 0, "valence_spin_splitting_coefficient_α_eV_Å": 0, "conduction_spin_splitting_meV": 0, "conduction_spin_splitting_coefficient_α_eV_Å": 0}, "structure": {"cell": {"a": 5.768, "b": 6.327, "c": 9.367, "beta": 105.38}, "sites": [["Ag", "2e", -0.0698, 0.25, 0.1376], ["Ag", "2e", 0.4536, 0.25, 0.1941], ["Ag", "4f", 0.195, 0.4844, 0.3972], ["S", "2e", 0.8391, 0.25, 0.3772], ["Br", "2e", 0.1562, 0.25, 0.9356], ["Br", "2e", 0.5137, 0.25, 0.6802]], "relaxed_in": "r²SCAN+rVV10", "starting_structure": "a calculated one from the Alexandria database"}, "ground_state": {"method": "r²SCAN+rVV10", "program": "dft", "energy_above_hull_meV_per_atom": 61, "magnetic_order": "none"}, "notes_on_the_results": {"notes": ["Without the coupling, neither edge is a threefold level that lies clear of the other bands, so no split-off energy is given.", "The remaining notes are on the crystal's structure and ground state.", "The crystal's relaxation moved far from the starting structure."]}, "run_times": {"this_property": ["r²SCAN single point, 2 runs (14 atoms): 9 s (30 k-points) and 21 s (120 k-points) on 4 vCPUs (Intel Xeon).", "r²SCAN single point with band energies, 2 runs (14 atoms, 72 k-points): 6 s (bands at 43 k-points) and 9 s (bands at 148 k-points) on 16 vCPUs (AMD EPYC).", "r²SCAN+SOC single point with band energies (14 atoms, 60 k-points, with a search for the band edges over many further k-points): 41 s on 16 vCPUs (Intel Xeon).", "Together these used 17 vCPU-minutes."]}}